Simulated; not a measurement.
{"formula": "Ba2MnSi2O7", "space_group": "P-42_1m", "property": "Bader charges", "method": {"name": "r²SCAN+U (U = 1.7 eV on Mn), with Bader's analysis of the density", "program": "our DFT code", "known_error": "In our tests on over 100 crystals, our DFT code's and VASP's mean charges of an element differed by 0.01 e in the median, and by about 0.3 e at most, in perchlorates, where our DFT code's match a calculation with all the electrons."}, "notes": ["Sites are numbered by element in the order of the structure's list, and are given only where an element's atoms differ by 0.05 e or more.", "A Bader charge is not an oxidation state: in a salt it's usually smaller, and in an alloy it also counts how the atoms share the space.", "Our own script averages the atoms' charges, and gives any maximum of the density on a bond between two like atoms of a non-metal or metalloid to those atoms.", "The remaining notes are on the crystal's structure and ground state.", "In our tests on oxides of divalent Mn or Ni, the gap in r²SCAN with a U was mostly too narrow, by up to 1.8 eV.", "r²SCAN+U can choose the wrong magnetic order, or give one to a crystal that really has none."], "structure": {"cell": {"a": 8.354, "c": 5.385}, "sites": [["Ba", "4e", 0.1655, 0.6655, 0.4902], ["Mn", "2a", 0, 0, 0], ["Si", "4e", 0.3652, 0.8652, 0.047], ["O", "2c", 0, 0.5, 0.86], ["O", "4e", 0.3603, 0.8603, 0.7492], ["O", "8f", 0.0768, 0.2006, 0.8158]], "relaxed_in": "r²SCAN+U (U = 1.7 eV on Mn)", "starting_structure": "a calculated one from the Open Quantum Materials Database"}, "values": {"mean_charges_e": {"Ba": 1.65, "Mn": 1.51, "Si": 3.3, "O": -1.63}, "charges_of_unlike_sites_e": {"O1": -1.71, "O2": -1.63, "O3": -1.61}, "mean_basin_volumes_Å3": {"Ba": 24.6, "Mn": 12.9, "Si": 2.9, "O": 17.0}}, "ground_state": {"method": "r²SCAN+U", "program": "our DFT code", "energy_above_hull_meV_per_atom": 0, "magnetic_order": "antiferromagnetic"}, "run_times": {"this_property": ["Our DFT code, r²SCAN+U single point with Bader charges (24 atoms, 175 k-points, spin-polarised): 46 s on 16 vCPUs (AMD EPYC)."]}}